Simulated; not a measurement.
{"formula": "CdCl2", "space_group": "R-3m", "property": "the optical frequencies, with the atoms that move in each", "method": {"name": "lattice dynamics at Γ, starting from the crystal as relaxed in PBEsol", "program": "our DFT code", "run_in": "PBEsol", "as_run": ["Our DFT code calculated the vibrations at Γ by perturbation theory in PBEsol, for the relaxed crystal."], "in_general": "The harmonic frequencies at the zone centre of the primitive cell are calculated in the ground state's own method and magnetic order, for a metal or an insulator. They leave out the longitudinal shift, anharmonicity and the rest of the zone, so they can't show that a crystal is stable. Against 15 or more crystals' measurements, r²SCAN's and HSE06's highest frequency was typically 2 or 3% off, more if soft. Our DFT code gives the force constants, or VASP the forces on displaced atoms, from which our own scripts take them. The scripts impose the crystal's symmetry and the acoustic sum rule, and find the modes."}, "notes": ["Our DFT code calculated the vibrations at Γ by perturbation theory in PBEsol, for the relaxed crystal."], "structure": {"cell": {"a": 3.82, "c": 18.748}, "sites": [["Cd", "3a", 0, 0, 0], ["Cl", "6c", 0, 0, 0.2573]], "relaxed_in": "PBEsol", "starting_structure": "a measured one from the Crystallography Open Database"}, "values": {"lowest_optical_vibration_at_Γ_in_cm⁻¹": 125, "highest_vibration_at_Γ_without_the_longitudinal_shift_in_cm⁻¹": 217}, "notes_on_the_results": {"notes": ["Optical vibrations at Γ in cm⁻¹, each with the element that has the largest share of its kinetic energy: 125 (×2, 100% Cl), 152 (×2, 61% Cl), 209 (61% Cl), 217 (100% Cl). In a polar crystal these are the transverse frequencies.", "Each element's frequency in cm⁻¹, if one of its atoms moved in every primitive cell, all in step, with the other atoms held, as a root mean square over sites and directions: Cd 108 and Cl 149. That leaves out the forces between an atom and its own copies, the nearest 3.8 Å away, so an atom that moved alone could be far faster. The root mean square of all the frequencies at Γ, with the three acoustic ones as zero, is 137 cm⁻¹."]}, "run_times": {"this_calculation": ["Our DFT code, PBEsol DFPT Γ-point phonons with their ground state (3 atoms, 108 k-points): 4 s on 4 vCPUs (AMD EPYC)."]}}